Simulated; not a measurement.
{"formula": "CuCo11O16", "space_group": "P2/m", "property": "relaxed structure and formation energy", "method": {"name": "r²SCAN+U (U = 2.3 eV on Co)", "program": "dft", "known_error": "On oxides and halides with a U in our tests, it missed measured formation enthalpies by 0.03 eV per atom and volumes by 1% on average. Its competing phases and elements may have used any of our builds. Put on one zero, their energies agreed within 0.13 meV per atom in nine of ten, but about one magnetic run in fifty ended in another state."}, "notes": ["A learned potential took the relaxation's first steps, and DFT finished it. No distortion of lower symmetry was looked for, except any that an order of spins or orbitals brings, so the crystal may be unstable against one.", "The hull is built from a list of measured and predicted phases of these elements, in the same method. Most of those were relaxed by a learned potential and then loosely by DFT, which in a few left the potential's cell as it was.", "The energies of the metals with a U, and of O₂, F₂ and Cl₂, each have a shift that is fitted to measured formation enthalpies.", "A label such as Co1 counts that element's sites, in the structure's order.", "The formation energy is relative to fcc Cu, Co's fitted energy and O₂'s fitted energy.", "r²SCAN binds monovalent Cu in oxides too weakly against divalent Cu and the metal, by about 0.1 eV for each Cu atom in our test against measurement. So it makes Cu₂O unstable against CuO and Cu, though the real one is stable.", "r²SCAN+U can choose the wrong magnetic order, or give one to a crystal that really has none."], "caution": "Some of these results are doubtful; see the notes after them.", "structure": {"cell": {"a": 5.741, "b": 5.727, "c": 8.098, "beta": 90.27}, "sites": [["Cu", "1a", 0, 0, 0], ["Co", "1d", 0.5, 0, 0], ["Co", "1f", 0, 0.5, 0.5], ["Co", "1h", 0.5, 0.5, 0.5], ["Co", "2m", 0.249, 0, 0.376], ["Co", "2n", 0.2496, 0.5, 0.1257], ["Co", "4o", 0.2528, 0.2506, 0.7488], ["O", "2m", 0.0328, 0, 0.7566], ["O", "2m", 0.4746, 0, 0.7634], ["O", "2n", 0.0294, 0.5, 0.736], ["O", "2n", 0.4738, 0.5, 0.7352], ["O", "4o", 0.2505, 0.2789, 0.5134], ["O", "4o", 0.2577, 0.2271, 0.9842]], "relaxed_in": "r²SCAN+U (U = 2.3 eV on Co)", "before_relaxation": {"source": "a calculated one from the Materials Project", "space_group": "P2/m", "cell": {"a": 5.88, "b": 5.915, "c": 8.322, "beta": 90.2}, "sites": [["Cu", "1a", 0, 0, 0], ["Co", "1d", 0.5, 0, 0], ["Co", "1f", 0, 0.5, 0.5], ["Co", "1h", 0.5, 0.5, 0.5], ["Co", "2m", 0.2521, 0, 0.3735], ["Co", "2n", 0.2502, 0.5, 0.1207], ["Co", "4o", 0.2524, 0.2497, 0.7511], ["O", "2m", 0.0187, 0, 0.758], ["O", "2m", 0.4795, 0, 0.7684], ["O", "2n", 0.0233, 0.5, 0.7443], ["O", "2n", 0.4835, 0.5, 0.7449], ["O", "4o", 0.2506, 0.2678, 0.511], ["O", "4o", 0.2602, 0.2242, 0.9893]]}}, "values": {"formation_energy_eV_per_atom": -1.258, "energy_above_hull_meV_per_atom": 5, "band_gap_eV": 1.02, "density_g_per_cm3": 6.04, "volume_Å3_per_atom": 9.51, "magnetic_order": "antiferromagnetic", "kind_of_order_is_decided_in_this_method": true, "net_moment_μB_per_formula_unit": 0.0, "dimensions_of_bonding": 3, "is_polar": false, "nearest_neighbours_Å": {"Co–O": 1.91, "Cu–O": 1.97}, "neighbours": {"Cu": "6 O (4 at 1.97 and 2 at 1.98 Å) [CuO₆ octahedron, angles 82 to 98°]", "Co1, Co2, Co3 and Co6": "6 O at 1.91 to 1.92 Å [CoO₆ octahedron, angles 83 to 97°]", "Co4 and Co5": "4 O at 1.94 to 1.96 Å [CoO₄ tetrahedron]", "O1 and O6": "3 Co at 1.91 to 1.94 Å and 1 Cu at 1.97 to 1.98 Å", "O2, O3, O4 and O5": "4 Co at 1.91 to 1.96 Å"}, "shortest_distances_of_other_pairs_Å": {"Co–Co": 2.85, "Cu–Co": 2.87}, "lowest_mixture_of_other_formulas": [{"formula": "Co3O4", "space_group": "Fd-3m", "share_of_atoms": 0.917, "formation_energy_eV_per_atom": -1.309, "structure_is_from": "the Materials Project"}, {"formula": "Cu3O4", "space_group": "P2_1/c", "share_of_atoms": 0.083, "formation_energy_eV_per_atom": -0.753, "structure_is_by_analogy": true}], "energy_above_that_mixture_meV_per_atom": 5}, "notes_on_the_results": {"notes": ["One compound that might be among its lowest competing phases, Cu₅Co₁₉O₃₂ (structure by analogy, space group R3m, with 56 atoms in its primitive cell), went uncalculated, so the energy above the hull may be too low.", "Through its 6 O, Cu shares edges with 6 Co, and corners with 6 Co. Through its 4 to 6 O, each Co shares edges with 0 to 2 Cu and 0 to 6 Co, and corners with 0 to 2 Cu and 6 to 11 Co (Co–O–Co 120 to 122°).", "No other structure of this formula was found to lie lower.", "In rougher runs, whose k-points may differ, another magnetic order lies only 3.0 meV per magnetic atom above the one that is given, and has a gap in r²SCAN+U that is about 0.3 eV narrower.", "Occupations of the d shells' natural orbitals, out of 1 for each spin, with U = 2.3 eV on Co: Co1, 0.99 × 3, 0.33 × 2 in both spins; Co2, 0.99 × 3, 0.33 × 2 in both spins; Co3, 0.99 × 3, 0.34, 0.33 in both spins; Co4, majority 0.99 × 5 and minority 0.98, 0.97, 0.11 × 3. Other sites are left out.", "The electrons with a U may settle in several states, and this is the lowest that a search found in this cell.", "Whether the band gap is direct is left open, since the calculated cell, of 56 atoms, is nearly 4 copies of a smaller one, whose bands it folds together.", "The crystal has moments on Cu, which has no U, and in our tests on such compounds the gap in r²SCAN+U was typically a third of HSE06's."]}, "run_times": {"relaxation_and_ground_state": ["The learned potential PET-OMat, first guess at the structure, which DFT may not use (28 atoms): 16 s on 4 vCPUs (AMD EPYC).", "r²SCAN+U single point, 63 runs (spin-polarised): from 8 s (28 atoms, 48 k-points, light settings) to 2.4 min (28 atoms, 75 k-points, light settings) on 16 vCPUs (AMD EPYC), summing to 47 min.", "r²SCAN+U single point (28 atoms, 48 k-points, light settings): 20 s on 4 vCPUs (AMD EPYC).", "r²SCAN+U search for the lowest filling of the orbitals, 2 runs (28 atoms, spin-polarised, light settings): 36 min (12 k-points) and 52 min (8 k-points) on 4 vCPUs (AMD EPYC).", "r²SCAN+U search for the lowest filling of the orbitals (56 atoms, 9 k-points, spin-polarised, light settings): 62 s on 16 vCPUs (AMD EPYC).", "r²SCAN+U relaxation, 5 runs (spin-polarised): from 41 s (28 atoms, 72 k-points, 4 steps) to 72 s (56 atoms, 32 k-points, 4 steps) on 16 vCPUs (AMD EPYC), summing to 4.7 min.", "r²SCAN+U single point, 6 runs (28 atoms, spin-polarised): from 54 s to 5.6 min (both of those: 36 k-points) on 16 vCPUs (AMD EPYC), summing to 14 min.", "r²SCAN+U single point with band energies, 2 runs (56 atoms, 80 k-points, spin-polarised): 1.7 min (bands at 36 k-points) and 2.1 min (bands at 72 k-points) on 16 vCPUs (AMD EPYC).", "Together these used 25 vCPU-hours."]}}